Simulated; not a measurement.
{"material": "amorphous SiO₂/largely crystalline HfO₂ with an oxide layer of 75% Li and 25% W", "family": "dipole layers between amorphous silica and largely crystalline hafnia", "design": {"dopant": "Li", "codopant": "W", "share": 25}, "added_cations_1e14_per_cm2": {"Li": 5.44, "W": 1.81}, "method": "Learned potentials made this structure. NEP89 quenched the two films, and PET-MAD relaxed them, and then, with every mass set to 25 u, melted the middle of the stack at 5000 K, held it at 3200 K for 4.5 ps, cooled it to 1400 K in 9 ps and then to 100 K, and relaxed it. r²SCAN at 500 eV (PAW, Γ point, dipole correction) then relaxed it for up to 12 steps, towards 0.12 eV/Å. Atoms tagged 0 stayed where the potentials put them, and those tagged 2 moved as one body. The undoped stacks' and crystalline oxides' values were calculated beforehand in the DFT code, with the same PAW files. A threshold shift is the vacuum step of a blank, which is the same stack with a layer of HfO₂, less this stack's.", "check_against_measurements": "This method missed its check: for six elements, differences between mean shifts were 0.32 V off, where 0.25 was allowed and predicting no change gives 0.44. That supports a large change's direction, and not its size. The other quantities are unchecked. No measured shift was compared for Li. No measured shift was compared for W.", "limits": "There is no silicon channel, gate metal or fixed charge, and the layer was put at the interface by hand. The potentials have no explicit long-range electrostatics. PET-MAD's energies favour large dipoles more than r²SCAN's do, so it probably exaggerates differences between layers. The slab's free faces can set its gap. The melt's height is fixed by an assumed volume for each oxide, which the added thickness mostly repeats.", "note": "This is one small glass. Its step scatters from glass to glass by 0.6 to 1.2 V, depending on the layer, so only the mean of many is a prediction. A state's shares are as the DFT code divides it among the atoms, and another division would give other shares.", "zero_of_the_shifts": "The blank only adds HfO₂ to HfO₂, which should shift nothing, yet its vacuum step lies 0.26 ± 0.05 V from that of the stack with no layer, for an unknown cause. So the zero of these shifts is unsure by about that much, and those from the blank were mostly more negative than the measured ones.", "threshold_shift_of_all_cells_V": {"mean": -0.741, "standard_error": 0.079, "cells": 127, "mean_from_the_stack_with_no_layer": -0.474}, "r2SCAN": {"vacuum_step_hafnia_less_silica_eV": -0.456, "slab_gap_eV": 3.516, "highest_filled_state_shares": {"O": 0.95, "Si": 0.0, "Hf": 0.04, "Li": 0.0, "W": 0.0}, "lowest_empty_state_shares": {"O": 0.42, "Si": 0.02, "Hf": 0.03, "Li": 0.01, "W": 0.53}, "threshold_shift_V": -0.958, "largest_force_left_eV_per_angstrom": 0.06, "dopants": {"Li": {"effective_coordination_number": 3.1, "oxygen_bond_angstrom": 1.962, "share_of_its_oxygens_on_Si": 0.16, "share_of_its_oxygens_on_Hf": 0.68}, "W": {"effective_coordination_number": 3.97, "oxygen_bond_angstrom": 1.794, "share_of_its_oxygens_on_Si": 0.12, "share_of_its_oxygens_on_Hf": 0.5}}, "Si_O_Si_bridges": 46, "oxygens_on_one_Si": 4, "O_O_bonds": 0}, "structure_from_the_learned_potentials": {"cell_angstrom": [10.5, 10.5, 28.0], "elements": "O O O O O Si Si O Si Si Si O Si Si O O O Si O Si Si O O Si Si Si O O O O O Si O O O O O O O O Si O O O Si O O O O O O O O Si O O O Si Si O Si Si Si O Si O Si O O O O O Hf O O O Hf O Hf O O O O O O O Hf O O O Hf Hf O O O O Hf O O O O O O Hf Hf O Hf O Hf O O Hf O O Hf Hf O O Hf O Hf O Hf O Hf O Hf O O Hf O Hf O O Hf O O O O O O O Hf Hf Li O Li O O Li O O Li O Li O O Li W O W", "tags": "10101100000011110010110100110001001100111010000101011100101101001011011021122222121211221221222121211111111222211122211221121112221212122121121111111111111111111", "positions_angstrom": [[9.84, 7.532, 10.528], [6.463, 9.793, 5.102], [8.348, 6.033, 12.061], [7.145, 3.904, 5.483], [5.746, 5.283, 12.281], [9.297, 0.837, 8.849], [5.062, 9.721, 5.94], [4.737, 3.018, 6.026], [2.286, 0.317, 6.02], [1.471, 7.931, 7.289], [6.609, 5.971, 8.375], [3.157, 4.156, 7.756], [2.191, 5.772, 11.484], [9.67, 6.023, 11.116], [1.216, 8.103, 8.851], [3.047, 4.67, 12.288], [5.326, 6.929, 8.001], [5.747, 4.28, 6.218], [2.758, 7.192, 11.968], [3.699, 2.698, 7.216], [0.279, 8.741, 9.983], [3.612, 1.141, 11.298], [3.79, 0.089, 5.384], [4.625, 4.127, 12.285], [8.681, 3.822, 6.051], [6.807, 9.943, 8.37], [9.887, 10.031, 9.625], [4.218, 8.923, 10.641], [4.597, 8.189, 5.831], [6.177, 4.528, 7.769], [0.676, 4.201, 8.395], [3.925, 2.249, 10.069], [8.748, 3.639, 7.671], [8.982, 10.395, 5.163], [0.602, 5.714, 11.893], [6.794, 5.925, 9.956], [1.889, 9.407, 6.732], [8.011, 6.479, 7.655], [9.731, 2.224, 9.594], [7.664, 0.768, 8.818], [2.147, 4.235, 8.99], [4.516, 2.015, 8.435], [5.135, 0.666, 16.825], [9.978, 0.842, 7.379], [9.97, 1.032, 5.764], [5.452, 10.163, 7.48], [8.366, 7.775, 5.34], [2.436, 2.898, 9.871], [2.732, 6.909, 7.037], [1.428, 9.224, 11.021], [0.962, 0.732, 5.156], [3.053, 9.564, 12.89], [4.857, 3.322, 10.864], [2.884, 8.725, 11.509], [9.45, 2.54, 5.404], [2.49, 1.681, 6.893], [6.309, 7.722, 11.85], [7.912, 9.303, 5.681], [5.803, 9.041, 11.072], [6.574, 9.044, 9.656], [9.066, 6.73, 6.395], [6.805, 6.226, 11.54], [4.341, 6.862, 6.691], [4.889, 5.607, 5.786], [2.96, 0.704, 12.762], [9.337, 5.275, 5.713], [9.732, 3.719, 8.943], [6.675, 1.691, 14.666], [0.046, 7.358, 6.725], [2.361, 5.562, 9.895], [9.386, 4.844, 10.049], [7.828, 9.237, 7.315], [9.605, 9.413, 21.358], [4.23, 5.892, 19.254], [1.611, 6.455, 14.676], [0.218, 0.663, 21.078], [6.937, 7.662, 22.449], [5.785, 2.413, 22.888], [4.346, 2.411, 21.368], [2.977, 9.404, 22.83], [0.334, 6.625, 17.135], [0.533, 5.913, 22.894], [4.751, 3.364, 13.656], [5.786, 5.916, 22.888], [6.408, 9.224, 14.754], [7.112, 5.495, 18.265], [6.937, 4.163, 22.454], [2.976, 5.907, 22.842], [9.443, 5.822, 19.256], [0.219, 4.161, 21.081], [9.602, 2.413, 21.361], [3.954, 7.794, 18.4], [2.94, 0.661, 20.883], [5.466, 4.161, 21.072], [2.977, 2.403, 22.847], [2.265, 1.446, 17.029], [9.604, 5.913, 21.357], [4.284, 2.477, 19.266], [0.534, 2.41, 22.898], [1.104, 9.334, 15.482], [1.662, 4.043, 18.026], [4.378, 9.623, 19.264], [9.76, 2.421, 19.23], [4.838, 2.214, 15.272], [2.522, 10.017, 16.643], [9.508, 9.303, 19.269], [7.26, 0.077, 13.646], [5.467, 7.659, 21.062], [4.348, 5.909, 21.367], [2.943, 7.649, 20.882], [8.224, 2.416, 22.826], [7.886, 7.263, 18.649], [10.21, 1.702, 15.104], [8.359, 8.2, 16.896], [1.685, 7.658, 22.467], [1.684, 4.158, 22.474], [8.193, 4.163, 20.869], [8.739, 1.322, 12.522], [9.602, 9.61, 16.011], [8.193, 0.667, 20.869], [6.934, 0.663, 22.451], [8.019, 0.285, 16.606], [5.467, 0.884, 18.79], [8.224, 9.413, 22.818], [3.659, 4.174, 18.348], [10.372, 0.524, 17.417], [8.676, 0.584, 18.651], [2.941, 4.15, 20.89], [0.534, 9.41, 22.895], [4.35, 9.409, 21.36], [6.927, 10.002, 18.698], [1.686, 0.659, 22.469], [10.408, 3.417, 12.964], [0.221, 7.663, 21.073], [8.188, 3.933, 18.667], [5.786, 9.413, 22.881], [8.225, 5.917, 22.821], [5.96, 7.744, 18.0], [8.195, 7.661, 20.866], [2.072, 8.957, 18.246], [9.107, 3.404, 16.978], [5.464, 0.663, 21.066], [0.498, 2.515, 17.037], [6.302, 9.315, 16.69], [0.975, 4.735, 13.738], [6.178, 10.295, 11.987], [1.861, 8.244, 14.133], [3.11, 6.113, 17.071], [4.141, 8.781, 16.571], [8.111, 2.117, 15.907], [4.509, 3.574, 16.679], [3.459, 1.137, 14.227], [0.536, 4.69, 19.287], [1.341, 1.039, 12.642], [1.782, 0.106, 19.457], [7.095, 2.182, 18.699], [9.088, 9.836, 14.148], [0.491, 8.03, 18.879], [1.527, 5.698, 16.276], [1.044, 4.037, 15.595], [10.266, 1.741, 13.309]]}, "structure_after_r2SCAN": {"cell_angstrom": [10.5, 10.5, 28.0], "elements": "O O O O O Si Si O Si Si Si O Si Si O O O Si O Si Si O O Si Si Si O O O O O Si O O O O O O O O Si O O O Si O O O O O O O O Si O O O Si Si O Si Si Si O Si O Si O O O O O Hf O O O Hf O Hf O O O O O O O Hf O O O Hf Hf O O O O Hf O O O O O O Hf Hf O Hf O Hf O O Hf O O Hf Hf O O Hf O Hf O Hf O Hf O Hf O O Hf O Hf O O Hf O O O O O O O Hf Hf Li O Li O O Li O O Li O Li O O Li W O W", "tags": "10101100000011110010110100110001001100111010000101011100101101001011011021122222121211221221222121211111111222211122211221121112221212122121121111111111111111111", "positions_angstrom": [[9.816, 7.608, 10.518], [6.463, 9.793, 5.102], [8.342, 6.092, 12.04], [7.145, 3.904, 5.483], [5.757, 5.293, 12.306], [9.287, 0.868, 8.848], [5.062, 9.721, 5.94], [4.737, 3.018, 6.026], [2.286, 0.317, 6.02], [1.471, 7.931, 7.289], [6.609, 5.971, 8.375], [3.157, 4.156, 7.756], [2.195, 5.842, 11.408], [9.666, 6.09, 11.098], [1.206, 8.118, 8.846], [3.032, 4.755, 12.25], [5.326, 6.929, 8.001], [5.747, 4.28, 6.218], [2.847, 7.246, 11.775], [3.699, 2.698, 7.216], [0.286, 8.79, 9.978], [3.751, 1.181, 11.309], [3.79, 0.089, 5.384], [4.596, 4.178, 12.225], [8.681, 3.822, 6.051], [6.807, 9.943, 8.37], [9.884, 10.074, 9.629], [4.278, 9.042, 10.524], [4.597, 8.189, 5.831], [6.177, 4.528, 7.769], [0.676, 4.201, 8.395], [3.949, 2.273, 10.062], [8.748, 3.639, 7.671], [8.982, 10.395, 5.163], [0.618, 5.83, 11.839], [6.774, 5.935, 9.958], [1.889, 9.407, 6.732], [8.011, 6.479, 7.655], [9.722, 2.253, 9.587], [7.653, 0.783, 8.798], [2.144, 4.206, 8.988], [4.516, 2.015, 8.435], [5.454, 0.846, 16.689], [9.978, 0.842, 7.379], [9.97, 1.032, 5.764], [5.452, 10.163, 7.48], [8.366, 7.775, 5.34], [2.431, 2.865, 9.86], [2.732, 6.909, 7.037], [1.468, 9.293, 10.97], [0.962, 0.732, 5.156], [3.19, 9.544, 12.799], [4.83, 3.439, 10.772], [2.948, 8.789, 11.386], [9.45, 2.54, 5.404], [2.49, 1.681, 6.893], [6.252, 7.745, 11.833], [7.912, 9.303, 5.681], [5.848, 9.084, 11.035], [6.647, 9.007, 9.633], [9.066, 6.73, 6.395], [6.787, 6.256, 11.544], [4.341, 6.862, 6.691], [4.889, 5.607, 5.786], [3.134, 0.69, 12.78], [9.337, 5.275, 5.713], [9.727, 3.747, 8.949], [6.82, 1.909, 14.507], [0.046, 7.358, 6.725], [2.365, 5.554, 9.838], [9.391, 4.905, 10.025], [7.828, 9.237, 7.315], [9.988, 9.657, 21.17], [4.609, 6.144, 19.063], [1.936, 6.565, 14.497], [0.601, 0.908, 20.891], [7.32, 7.907, 22.261], [6.168, 2.657, 22.7], [4.729, 2.656, 21.181], [3.36, 9.649, 22.643], [0.701, 6.799, 16.969], [0.916, 6.158, 22.706], [4.626, 3.283, 13.514], [6.169, 6.161, 22.7], [6.932, 9.431, 14.574], [7.528, 5.773, 18.05], [7.32, 4.408, 22.266], [3.359, 6.152, 22.654], [9.827, 6.076, 19.076], [0.602, 4.406, 20.894], [9.985, 2.658, 21.173], [4.349, 8.031, 18.171], [3.323, 0.906, 20.695], [5.848, 4.406, 20.884], [3.36, 2.648, 22.659], [2.647, 1.657, 16.772], [9.987, 6.158, 21.169], [4.664, 2.711, 19.081], [0.916, 2.655, 22.71], [1.395, 9.545, 15.29], [2.029, 4.28, 17.862], [4.757, 9.852, 19.072], [10.167, 2.674, 19.023], [4.995, 2.331, 15.227], [2.92, 10.232, 16.327], [9.857, 9.509, 19.075], [7.482, 0.383, 13.413], [5.85, 7.904, 20.875], [4.731, 6.154, 21.18], [3.326, 7.894, 20.695], [8.607, 2.661, 22.638], [8.313, 7.553, 18.463], [10.419, 1.911, 15.011], [8.768, 8.499, 16.691], [2.068, 7.903, 22.28], [2.067, 4.402, 22.286], [8.576, 4.407, 20.681], [8.847, 1.665, 12.346], [9.922, 9.956, 15.782], [8.576, 0.912, 20.681], [7.317, 0.908, 22.264], [8.348, 0.584, 16.439], [5.849, 1.11, 18.64], [8.607, 9.658, 22.631], [4.019, 4.418, 18.208], [10.725, 0.744, 17.256], [9.045, 0.825, 18.482], [3.324, 4.395, 20.702], [0.917, 9.655, 22.707], [4.733, 9.654, 21.172], [7.306, 10.23, 18.509], [2.069, 0.904, 22.282], [10.778, 3.427, 12.831], [0.604, 7.908, 20.886], [8.549, 4.2, 18.487], [6.168, 9.657, 22.694], [8.608, 6.161, 22.633], [6.369, 7.988, 17.819], [8.578, 7.905, 20.678], [2.492, 9.184, 17.969], [9.459, 3.656, 16.803], [5.846, 0.908, 20.879], [0.821, 2.736, 16.911], [6.68, 9.541, 16.5], [1.319, 4.73, 13.656], [6.288, 10.367, 11.881], [2.045, 8.356, 14.008], [3.479, 6.322, 16.878], [4.554, 8.977, 16.329], [8.358, 2.411, 15.754], [4.844, 3.795, 16.524], [3.706, 0.96, 14.271], [0.883, 4.925, 19.104], [1.534, 1.025, 12.674], [2.334, 0.313, 19.172], [7.473, 2.423, 18.541], [9.454, 10.309, 13.866], [0.889, 8.302, 18.607], [1.889, 5.857, 16.125], [1.407, 4.175, 15.457], [10.424, 1.783, 13.212]]}, "run_times": ["melt and quench of 2 cells with the learned potential PET-MAD, 64 runs (161 atoms): 2,930 to 5,419 s each on 4 vCPUs (AMD EPYC, Intel Xeon).", "r²SCAN relaxation, 127 runs (161 atoms): 95 to 744 s each on 16 vCPUs (AMD EPYC, Intel Xeon).", "HSE06 single point, 4 runs (161 atoms): 447 to 603 s each on 16 vCPUs (AMD EPYC, Intel Xeon)."]}